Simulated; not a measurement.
{"formula": "NaAlB14", "space_group": "Imma", "property": "relaxed structure and formation energy", "method": {"name": "r²SCAN", "program": "dft", "known_error": "On alloys and other crystals with few anions or none in our tests, it missed measured formation enthalpies by 0.05 eV per atom and volumes by 1.5% on average. Its competing phases and elements may have used any of our builds. Put on one zero, their energies agreed within 0.13 meV per atom in nine of ten, but about one magnetic run in fifty ended in another state."}, "notes": ["A learned potential took the relaxation's first steps, and DFT finished it. No distortion of lower symmetry was looked for, except any that an order of spins or orbitals brings, so the crystal may be unstable against one.", "The hull is built from a list of measured and predicted phases of these elements, in the same method. Most of those were relaxed by a learned potential and then loosely by DFT, which in a few left the potential's cell as it was.", "A label such as B1 counts that element's sites, in the structure's order.", "The formation energy is relative to bcc Na, fcc Al and α-rhombohedral B.", "Our list of phases has no other structure of this formula, so none was compared.", "The relaxed crystal is itself among the listed phases, one from the Materials Project.", "The gap in r²SCAN is typically 20 to 30% too narrow, by our tests."], "values": {"formation_energy_eV_per_atom": -0.174, "energy_above_hull_meV_per_atom": 0, "cohesive_energy_eV_per_atom": 5.88, "band_gap_eV": 1.78, "gap_is_direct": false, "least_direct_gap_eV": 2.28, "density_g_per_cm3": 2.68, "volume_Å3_per_atom": 7.8, "magnetic_order": "none", "dimensions_of_bonding": 3, "is_polar": false, "nearest_neighbours_Å": {"B–B": 1.75, "Al–B": 2.08, "Na–B": 2.51}, "neighbours": {"Na": "16 B at 2.51 to 2.81 Å [4 more B at 3.20 Å]", "Al": "12 B (4 at 2.08, 4 at 2.35 and 4 at 2.45 Å) [4 more B at 2.88 Å]", "B1": "6 B at 1.77 to 1.84 Å and 2 Al at 2.35 Å", "B2": "3 B (2 at 1.75 and 1 at 1.83 Å), 2 Al at 2.08 Å and 1 Na at 2.51 Å", "B3": "6 B at 1.75 to 1.84 Å and 1 Na at 2.73 Å", "B4": "6 B at 1.77 to 1.87 Å and 2 Na at 2.66 and 2.80 Å", "B5": "6 B at 1.75 to 1.83 Å, 1 Al at 2.45 Å and 1 Na at 2.81 Å"}, "shortest_distances_of_other_pairs_Å": {"Al–Al": 2.92, "Na–Na": 3.33, "Na–Al": 3.61}, "lowest_mixture_of_other_formulas": [{"formula": "NaB15", "space_group": "I2_12_12_1", "share_of_atoms": 0.619, "formation_energy_eV_per_atom": -0.078, "structure_is_from": "OQMD"}, {"formula": "Al23B50", "space_group": "P-1", "share_of_atoms": 0.198, "formation_energy_eV_per_atom": -0.065, "structure_is_from": "the Materials Project"}, {"formula": "Na3B20", "space_group": "Cmmm", "share_of_atoms": 0.182, "formation_energy_eV_per_atom": -0.097, "structure_is_from": "the Materials Project"}], "energy_above_that_mixture_meV_per_atom": -95}, "structure": {"cell": {"a": 5.834, "b": 10.424, "c": 8.21}, "sites": [["Na", "4e", 0, 0.25, 0.6524], ["Al", "4c", 0.25, 0.25, 0.25], ["B", "8h", 0, 0.0857, 0.1673], ["B", "8h", 0, 0.1477, 0.3754], ["B", "8h", 0, 0.166, 0.9674], ["B", "16j", 0.1601, 0.06, 0.837], ["B", "16j", 0.2496, 0.0793, 0.0441]], "relaxed_in": "r²SCAN", "before_relaxation": {"source": "a calculated one from the Materials Project", "space_group": "Imma", "cell": {"a": 5.833, "b": 10.418, "c": 8.21}, "sites": [["Na", "4e", 0, 0.25, 0.6526], ["Al", "4c", 0.25, 0.25, 0.25], ["B", "8h", 0, 0.0857, 0.1674], ["B", "8h", 0, 0.1479, 0.3754], ["B", "8h", 0, 0.1661, 0.9675], ["B", "16j", 0.1602, 0.0602, 0.837], ["B", "16j", 0.2497, 0.0794, 0.0441]]}}, "notes_on_the_results": {"notes": ["No moments survive from a start with parallel spins.", "The band gap is indirect, from the zone-boundary point k = (0, 1, 0) to a point near k = (0.28, 0, 0). The least direct gap lies at a point near k = (0.26, 0, 0). Here k is in the reciprocal axes of the conventional cell."]}, "run_times": {"relaxation_and_ground_state": ["The learned potential PET-MAD, first guess at the structure, which DFT may not use (32 atoms): 17 s on 4 vCPUs (AMD EPYC).", "r²SCAN single point (32 atoms, 45 k-points, spin-polarised): 18 s on 4 vCPUs (Intel Xeon).", "r²SCAN single point (32 atoms, 192 k-points): 7 s on 16 vCPUs (AMD EPYC).", "r²SCAN relaxation (32 atoms, 45 k-points, 5 steps): 7 s on 16 vCPUs (AMD EPYC).", "r²SCAN single point with band energies, 2 runs (32 atoms, 45 k-points): 5 s (bands at 20 k-points) and 6 s (bands at 66 k-points) on 16 vCPUs (AMD EPYC).", "r²SCAN single point with band energies (32 atoms, 45 k-points, bands at 13 k-points): 11 s on 4 vCPUs (Intel Xeon).", "Together these used 9.7 vCPU-minutes."]}}